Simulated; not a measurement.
{"formula": "CsAu", "space_group": "Pm-3m", "property": "relaxed structure and ground state", "method": {"name": "PBE", "program": "VASP 6.6.1", "in_general": "The crystal is relaxed with density functional theory in VASP, a plane-wave PAW code, using PBE, a GGA functional, with spin. DFT starts from a learned potential's guess (PET-MAD or PET-OMat) where that lies near the starting structure, and from the starting structure too where the guess goes far. A few collinear magnetic orders are tried wherever a moment survives, and the relaxation keeps the starting symmetry unless such an order lowers it. All this is at 0 K, for perfectly ordered crystals, without zero-point energy, spin–orbit coupling, a Hubbard U or long-range dispersion forces. VASP gives the energies, forces and stresses, and our own optimiser moves the atoms and the cell, with the stress corrected for the finite cutoff."}, "structure": {"cell": {"a": 4.373}, "sites": [["Cs", "1a", 0, 0, 0], ["Au", "1b", 0.5, 0.5, 0.5]], "relaxed_in": "PBE", "starting_structure": "a measured one from the Crystallography Open Database", "before_relaxation": {"space_group": "Pm-3m", "cell": {"a": 4.258}, "sites": [["Cs", "1a", 0, 0, 0], ["Au", "1b", 0.5, 0.5, 0.5]]}}, "values": {"volume_Å3_per_atom": 41.82, "density_g_per_cm3": 6.55, "formation_energy_eV_per_atom": -0.332, "band_gap_eV": 1.09, "least_direct_gap_eV": 1.79, "magnetic_order": "none"}, "measured": ["Measured at 293 K: a = 4.258 Å (Zachwieja, Zeitschrift für anorganische und allgemeine Chemie 619, 1095, 1993; COD 1517937). The relaxed volume is 8.3% larger."], "notes_on_the_results": {"notes": ["Relaxed CsAu: space group Pm-3m, 2 atoms in the primitive cell, 41.82 Å³ per atom, 6.55 g/cm³", "Neighbours: Cs has 8 Au at 3.79 Å and 6 Cs at 4.37 Å. Au has 8 Cs at 3.79 Å [cube].", "Formation energy: −0.332 eV per atom, from bcc Cs (space group Im-3m) and fcc Au (space group Fm-3m).", "Magnetism: no moments survive from a start with parallel spins.", "Band gap (PBE): 1.09 eV, indirect, from R to X. The least direct gap is 1.79 eV, at R."]}, "run_times": {"this_calculation": ["VASP, PBE single point (2 atoms, 54 k-points, spin-polarised, light settings): 15 s on 16 vCPUs (AMD EPYC).", "The learned potential PET-OMat, finite-difference Hessian to precondition DFT's relaxation, 2 runs (2 atoms): 7 to 12 s each on 4 vCPUs (AMD EPYC).", "VASP, PBE relaxation, 2 runs (2 atoms): 25 s (54 k-points, 4 steps) and 28 s (256 k-points, 3 steps) on 16 vCPUs.", "VASP, PBE single point with band energies (2 atoms, 108 k-points, bands at 67 k-points): 21 s on 16 vCPUs (AMD EPYC).", "Together these used 25 vCPU-minutes."]}}